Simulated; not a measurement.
{"formula": "CrPd12Ag3", "space_group": "P4/mmm", "property": "orbital make-up of the electronic states", "method": {"name": "r²SCAN, with Löwdin's projections of the states", "program": "our DFT code", "known_error": "In our tests on 61 crystals, our DFT code and VASP agreed within 0.05 eV on a centre and 1 point on a share nine times in ten, but another choice of orbitals often changes a share by 10 to 60% of itself, and typically moves a centre by 0.1 eV, or by 0.3 for an early metal's d and 0.7 for a metal's p."}, "notes": ["Our DFT code projects the states on free atoms' orbitals, made orthogonal by Löwdin's method, and our own script averages over energy, so counts and shares are approximate.", "A shell's centre is the mean energy of the middle 80% of its filled states, over all its element's atoms, and its marks are the means around their 10% and 90% points. Its count includes its share of the bonds, so a formally empty shell has one too.", "Energies are from the Fermi level, and states are counted down to −12 eV, or −17 for Cr 3d. A shell may have gaps between its marks, so its centre is a mean and needn't be a level. Weight in a distant band can pull a mark far out, and the centre too.", "Densities of states are of both spins, and are converged to about 5%, except beside narrow peaks and in dips. Those at the Fermi level are averaged over about 0.1 eV, so beside a steep edge they take in its tail.", "The rest of the states lies in shells that aren't named, such as most elements' outer s, or in no orbital, as between the atoms. Most metals' empty p shells aren't projected on, so their neighbours' counts and shares take in part of that weight.", "The remaining notes are on the crystal's structure and ground state.", "r²SCAN puts the magnetic metals Cr, Fe and Co too low in energy beside many of their compounds, so one that has been made can seem unstable, most of all where that element is among its competing phases.", "r²SCAN can give a metal moments that are too large, or that the real one lacks, and can choose the wrong order."], "values": {"filled_shells": {"Cr 3d": {"electrons_per_atom": 4.8, "centre_eV": -1.79, "lower_mark_eV": -4.2, "upper_mark_eV": -0.2}, "Pd 4d": {"electrons_per_atom": 9.3, "centre_eV": -2.4, "lower_mark_eV": -4.6, "upper_mark_eV": -0.6}, "Ag 4d": {"electrons_per_atom": 9.8, "centre_eV": -4.23, "lower_mark_eV": -5.2, "upper_mark_eV": -1.8}}, "states_at_the_fermi_level_per_eV_per_atom": 1.22, "mean_states_per_eV_per_atom_in_ranges_from_the_fermi_level": {"−1.5 to 0 eV": 1.73, "−0.3 to 0 eV": 1.35, "0 to 0.3 eV": 0.81, "0 to 1.5 eV": 0.39}, "shares_at_the_fermi_level_percent": {"Pd 4d": 83, "Cr 3d": 8, "Ag 4d": 1, "the rest": 8}, "states_at_the_fermi_level_per_eV_per_atom_of_its_element": {"Cr 3d": 1.46, "Pd 4d": 1.34, "Ag 4d": 0.084}}, "structure": {"cell": {"a": 3.938, "c": 15.74}, "sites": [["Cr", "1a", 0, 0, 0], ["Pd", "1c", 0.5, 0.5, 0], ["Pd", "1d", 0.5, 0.5, 0.5], ["Pd", "2h", 0.5, 0.5, 0.2471], ["Pd", "4i", 0, 0.5, 0.1199], ["Pd", "4i", 0, 0.5, 0.3738], ["Ag", "1b", 0, 0, 0.5], ["Ag", "2g", 0, 0, 0.2476]], "relaxed_in": "r²SCAN", "starting_structure": "a calculated one from the Alexandria database"}, "ground_state": {"method": "r²SCAN", "program": "our DFT code", "energy_above_hull_meV_per_atom": 11, "magnetic_order": "antiferromagnetic"}, "notes_on_the_results": {"notes": ["Within 1.5 eV of the Fermi level the density of states, per eV and atom and averaged over about 0.1 eV, is highest (2.24) at −0.80 eV. Within 1.5 eV of the Fermi level it is lowest (0.23) at +0.75 eV."]}, "run_times": {"this_property": ["Our DFT code, r²SCAN single point with density of states (32 atoms, 7×7×7 k-mesh, 12×12×12 k-mesh for the density of states, spin-polarised): 8.8 min on 16 vCPUs (AMD EPYC)."]}}